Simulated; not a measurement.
{"formula": "Rb4MnAs2S8", "space_group": "P-1", "property": "orbital make-up of the electronic states", "method": {"name": "r²SCAN+rVV10, with Löwdin's projections of the states", "program": "our DFT code", "known_error": "In our tests on 61 crystals, our DFT code and VASP agreed within 0.05 eV on a centre and 1 point on a share nine times in ten, but another choice of orbitals often changes a share by 10 to 60% of itself, and typically moves a centre by 0.1 eV, or by 0.3 for an early metal's d and 0.7 for a metal's p."}, "notes": ["Our DFT code projects the states on free atoms' orbitals, made orthogonal by Löwdin's method, and our own script averages over energy, so counts and shares are approximate.", "A shell's centre is the mean energy of the middle 80% of its filled states, over all its element's atoms, and its marks are the means around their 10% and 90% points. Its count includes its share of the bonds, so a formally empty shell has one too.", "Energies are from the valence-band top, and states are counted down to −12 eV, or −17 for Rb 4p, As 4s, As 4p and S 3p. A shell may have gaps between its marks, so its centre is a mean and needn't be a level. Weight in a distant band can pull a mark far out, and the centre too.", "The shares of the highest filled and the lowest empty state are means over any states that are degenerate with them. Those within 0.3 eV can differ, since a flatter band nearby can outweigh that state.", "The rest of the states lies in shells that aren't named, such as most elements' outer s, or in no orbital, as between the atoms. Most metals' empty p shells aren't projected on, so their neighbours' counts and shares take in part of that weight.", "These states are calculated without spin–orbit coupling, which would split Rb 4p.", "The remaining notes are on the crystal's structure and ground state.", "Without a U, the gap in r²SCAN+rVV10 of a compound with moments on an open d shell can be several times too narrow.", "r²SCAN+rVV10 can choose the wrong magnetic order, or give one to a crystal that really has none."], "structure": {"cell": {"a": 9.017, "b": 9.115, "c": 11.07, "alpha": 105.99, "beta": 103.66, "gamma": 93.1}, "sites": [["Rb", "2i", 0.0689, 0.4846, 0.2499], ["Rb", "2i", 0.237, 0.0211, 0.0419], ["Rb", "2i", 0.3818, 0.3177, 0.882], ["Rb", "2i", 0.4001, 0.2617, 0.4822], ["Mn", "2i", 0.1511, 0.8621, 0.5728], ["As", "2i", 0.0473, 0.8878, 0.2706], ["As", "2i", 0.3664, 0.6879, 0.7581], ["S", "2i", 0.0153, 0.2634, 0.9231], ["S", "2i", 0.0269, 0.1241, 0.2717], ["S", "2i", 0.1034, 0.1691, 0.6149], ["S", "2i", 0.1921, 0.5838, 0.5744], ["S", "2i", 0.2734, 0.8676, 0.3843], ["S", "2i", 0.2811, 0.6689, 0.9186], ["S", "2i", 0.4053, 0.9277, 0.7558], ["S", "2i", 0.425, 0.4195, 0.2364]], "relaxed_in": "r²SCAN+rVV10", "starting_structure": "a calculated one from the Materials Project"}, "values": {"filled_shells": {"Rb 4p": {"electrons_per_atom": 6.0, "centre_eV": -10.63, "lower_mark_eV": -10.8, "upper_mark_eV": -10.5}, "Mn 3d": {"electrons_per_atom": 5.3, "centre_eV": -2.39, "lower_mark_eV": -3.6, "upper_mark_eV": -0.4}, "As 4s": {"electrons_per_atom": 1.4, "centre_eV": -13.31, "lower_mark_eV": -15.9, "upper_mark_eV": -8.4}, "As 4p": {"electrons_per_atom": 2.8, "centre_eV": null, "lower_mark_eV": null, "upper_mark_eV": -4.3}, "S 3p": {"electrons_per_atom": 4.8, "centre_eV": -2.32, "lower_mark_eV": -5.4, "upper_mark_eV": -0.8}}, "shares_within_0.3_eV_of_the_valence_band_top_percent": {"S 3p": 64, "Mn 3d": 31, "As 4p": 1, "the rest": 3}, "shares_within_0.3_eV_of_the_conduction_band_bottom_percent": {"S 3p": 55, "As 4s": 24, "Mn 3d": 8, "As 4p": 1, "the rest": 13}, "shares_of_the_highest_filled_state_percent": {"S 3p": 63, "Mn 3d": 33, "As 4p": 1, "the rest": 3}, "shares_of_the_lowest_empty_state_percent": {"S 3p": 50, "As 4s": 21, "Mn 3d": 6, "As 4p": 1, "the rest": 22}}, "ground_state": {"method": "r²SCAN+rVV10", "program": "our DFT code", "energy_above_hull_meV_per_atom": 7, "magnetic_order": "antiferromagnetic"}, "notes_on_the_results": {"notes": ["Part of As 4p lies far down, among the s bands, which pull its lower mark down to −12.9 eV, and can pull its centre too, which comes out at −7.25 eV, so neither is given as a value.", "The highest energy at which Rb 4p holds most of the states is −10.40 eV, and the next band begins 1.45 eV above that."]}, "run_times": {"this_property": ["Our DFT code, r²SCAN+rVV10 single point with density of states (60 atoms, 3×3×3 k-mesh, 168-point k-mesh for the density of states, spin-polarised): 39 min on 16 vCPUs (Intel Xeon)."]}}